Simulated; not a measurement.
{"material": "amorphous SiO₂/largely crystalline HfO₂ with an oxide layer of 75% Ta and 25% Ga", "family": "dipole layers between amorphous silica and largely crystalline hafnia", "design": {"dopant": "Ga", "codopant": "Ta", "share": 75}, "added_cations_1e14_per_cm2": {"Ga": 1.81, "Ta": 5.44}, "method": "Learned potentials made this structure. NEP89 quenched the two films, and PET-MAD relaxed them, and then, with every mass set to 25 u, melted the middle of the stack at 5000 K, held it at 3200 K for 4.5 ps, cooled it to 1400 K in 9 ps and then to 100 K, and relaxed it. r²SCAN at 500 eV (PAW, Γ point, dipole correction) then relaxed it for up to 12 steps, towards 0.12 eV/Å. Atoms tagged 0 stayed where the potentials put them, and those tagged 2 moved as one body. The undoped stacks' and crystalline oxides' values were calculated beforehand in the DFT code, with the same PAW files. A threshold shift is the vacuum step of a blank, which is the same stack with a layer of HfO₂, less this stack's.", "check_against_measurements": "This method missed its check: for six elements, differences between mean shifts were 0.32 V off, where 0.25 was allowed and predicting no change gives 0.44. That supports a large change's direction, and not its size. The other quantities are unchecked. No measured shift was compared for Ga.", "limits": "There is no silicon channel, gate metal or fixed charge, and the layer was put at the interface by hand. The potentials have no explicit long-range electrostatics. PET-MAD's energies favour large dipoles more than r²SCAN's do, so it probably exaggerates differences between layers. The slab's free faces can set its gap. The melt's height is fixed by an assumed volume for each oxide, which the added thickness mostly repeats.", "note": "This is one small glass. Its step scatters from glass to glass by 0.6 to 1.2 V, depending on the layer, so only the mean of many is a prediction. A state's shares are as the DFT code divides it among the atoms, and another division would give other shares.", "zero_of_the_shifts": "The blank only adds HfO₂ to HfO₂, which should shift nothing, yet its vacuum step lies 0.26 ± 0.05 V from that of the stack with no layer, for an unknown cause. So the zero of these shifts is unsure by about that much, and those from the blank were mostly more negative than the measured ones. This layer's mean shift is negative from the blank and positive from the stack with no layer, so the calculation doesn't show which way it moves a threshold.", "threshold_shift_of_all_cells_V": {"mean": -0.124, "standard_error": 0.075, "cells": 127, "mean_from_the_stack_with_no_layer": 0.145}, "r2SCAN": {"vacuum_step_hafnia_less_silica_eV": -1.639, "slab_gap_eV": 4.172, "highest_filled_state_shares": {"Si": 0.01, "O": 0.95, "Hf": 0.02, "Ta": 0.02, "Ga": 0.0}, "lowest_empty_state_shares": {"Si": 0.02, "O": 0.39, "Hf": 0.21, "Ta": 0.37, "Ga": 0.01}, "threshold_shift_V": 0.391, "largest_force_left_eV_per_angstrom": 0.115, "dopants": {"Ga": {"effective_coordination_number": 4.62, "oxygen_bond_angstrom": 1.935, "share_of_its_oxygens_on_Si": 0.0, "share_of_its_oxygens_on_Hf": 1.0}, "Ta": {"effective_coordination_number": 5.04, "oxygen_bond_angstrom": 1.945, "share_of_its_oxygens_on_Si": 0.24, "share_of_its_oxygens_on_Hf": 0.56}}, "Si_O_Si_bridges": 45, "oxygens_on_one_Si": 6, "O_O_bonds": 0}, "structure_from_the_learned_potentials": {"cell_angstrom": [10.5, 10.5, 29.0], "elements": "Si O O O O O O Si O Si O O Si O Si Si O O O O O O O Si O Si Si Si O Si O O Si O Si O O O Si Si O O O O O O Si Si O O O O O O Si Si O O O O O Si Si O O O O Si O Si O Si Hf O O Hf O O Hf Hf Hf O O Hf O O Hf O O O O O O Hf Hf O O Hf O O O O O O O O Hf O O Hf O O Hf Hf O O Hf O O O O O O Hf O Hf O O O Hf O O O Hf Hf Hf Hf O O O O O Hf Hf Ta O Ta Ta O O O Ga Ta O O Ga O O Ta O O Ta O O O O O O O O", "tags": "11101010101011101001100101010110001111101001011000011100110100110100000121111222111222112121221211121112111222122122121122212111121221212121222211111111111111111111111111", "positions_angstrom": [[7.33, 3.991, 11.654], [2.949, 10.196, 10.978], [7.865, 4.506, 16.314], [4.388, 4.452, 5.93], [2.223, 7.603, 11.265], [7.135, 4.186, 5.862], [2.308, 2.27, 11.642], [8.097, 5.47, 6.238], [6.485, 10.35, 12.096], [2.338, 1.19, 5.674], [7.105, 2.409, 11.857], [5.652, 2.505, 7.307], [5.518, 7.313, 9.464], [6.955, 6.571, 9.702], [10.164, 8.532, 13.967], [0.326, 8.301, 8.299], [8.202, 8.838, 11.16], [5.387, 7.601, 7.907], [7.51, 8.94, 6.84], [6.424, 1.192, 9.669], [3.956, 6.214, 12.553], [2.685, 3.723, 7.642], [7.8, 0.941, 7.431], [1.502, 3.476, 10.923], [9.202, 10.196, 5.285], [6.215, 1.222, 11.285], [0.176, 9.542, 5.616], [3.144, 6.272, 11.151], [9.549, 5.746, 5.537], [3.319, 1.265, 10.895], [10.032, 7.667, 12.578], [5.148, 8.707, 5.645], [6.307, 1.23, 8.079], [0.181, 9.492, 7.231], [1.882, 9.051, 10.612], [6.029, 4.934, 11.824], [9.863, 7.893, 9.565], [4.22, 6.477, 9.948], [7.352, 5.188, 8.964], [5.132, 10.328, 5.902], [8.37, 4.417, 12.783], [1.743, 5.409, 5.702], [5.978, 4.854, 8.143], [2.278, 4.912, 10.887], [0.517, 6.892, 7.509], [3.427, 1.713, 9.33], [5.556, 6.13, 12.815], [0.481, 6.482, 5.935], [0.49, 7.967, 5.149], [2.345, 2.781, 5.216], [3.814, 0.568, 5.356], [5.667, 8.69, 10.301], [1.729, 8.784, 9.021], [0.207, 3.599, 11.867], [2.765, 4.144, 6.072], [6.256, 7.944, 6.577], [7.819, 4.148, 10.098], [6.287, 7.574, 12.551], [8.501, 5.274, 7.813], [4.696, 1.575, 11.62], [6.557, 0.323, 5.239], [7.849, 10.387, 6.17], [6.66, 8.824, 11.587], [0.425, 9.564, 11.164], [1.267, 0.123, 5.044], [1.13, 2.887, 9.437], [5.297, 0.058, 7.527], [2.272, 2.344, 8.387], [1.971, 1.234, 7.257], [5.749, 4.013, 6.753], [7.004, 6.656, 5.958], [9.737, 8.444, 11.126], [9.976, 2.307, 23.52], [7.129, 4.045, 20.272], [7.226, 0.555, 17.004], [0.338, 5.921, 19.838], [7.065, 0.608, 20.11], [3.578, 4.056, 23.947], [2.136, 7.554, 22.425], [4.727, 5.804, 23.513], [3.0, 4.171, 18.746], [4.558, 0.644, 19.936], [4.477, 7.57, 20.011], [9.974, 5.806, 23.529], [5.976, 5.805, 21.928], [6.018, 0.554, 23.895], [0.317, 2.31, 19.883], [1.606, 2.52, 18.208], [8.827, 7.557, 23.956], [1.846, 0.52, 20.006], [8.83, 0.563, 23.955], [9.82, 0.609, 20.212], [8.828, 4.055, 23.951], [4.725, 9.302, 23.519], [0.263, 9.326, 19.873], [0.726, 9.3, 21.944], [4.506, 4.097, 20.172], [8.313, 4.12, 18.406], [1.808, 4.044, 20.334], [0.769, 4.058, 23.893], [7.047, 7.481, 20.314], [9.8, 4.136, 19.874], [1.647, 5.779, 18.309], [3.254, 9.303, 22.131], [9.759, 7.582, 20.252], [9.135, 9.366, 18.534], [2.955, 7.49, 18.492], [8.505, 2.307, 22.131], [0.77, 0.556, 23.894], [7.391, 7.556, 22.422], [1.78, 0.411, 16.726], [3.578, 7.554, 23.946], [9.977, 9.306, 23.531], [5.619, 5.842, 19.842], [8.504, 9.308, 22.144], [3.25, 5.805, 22.13], [0.289, 2.186, 16.605], [0.733, 2.305, 21.938], [6.75, 2.725, 18.165], [4.17, 2.502, 18.263], [0.724, 5.809, 21.942], [3.257, 2.303, 22.137], [6.019, 4.061, 23.894], [5.672, 2.4, 19.883], [3.579, 0.552, 23.95], [5.519, 9.303, 19.877], [10.128, 4.162, 17.011], [10.049, 5.174, 14.506], [4.118, 5.786, 18.309], [7.392, 0.557, 22.427], [1.845, 7.553, 20.264], [8.503, 5.808, 22.141], [6.018, 7.551, 23.89], [5.694, 9.375, 16.599], [7.389, 4.058, 22.422], [3.121, 0.746, 18.37], [4.725, 2.304, 23.526], [6.674, 1.939, 14.956], [5.979, 2.311, 21.943], [6.733, 5.626, 18.206], [0.768, 7.557, 23.903], [5.979, 9.3, 21.937], [2.14, 4.054, 22.421], [2.142, 0.553, 22.423], [9.384, 5.814, 16.113], [5.204, 3.999, 16.268], [8.109, 0.486, 15.001], [9.891, 3.477, 13.542], [2.719, 8.062, 16.305], [0.715, 2.849, 14.825], [8.943, 1.894, 13.865], [8.28, 7.755, 18.926], [6.184, 5.781, 16.18], [1.069, 9.331, 14.26], [10.268, 7.72, 15.49], [8.308, 0.526, 18.658], [5.849, 5.7, 14.322], [3.981, 9.346, 18.274], [5.79, 2.219, 16.536], [1.126, 8.701, 18.121], [9.334, 2.125, 18.285], [1.284, 9.115, 16.177], [6.664, 9.686, 14.961], [5.269, 7.398, 16.441], [8.973, 9.609, 13.947], [4.594, 0.695, 16.572], [9.254, 6.232, 18.191], [7.812, 6.858, 15.865], [6.639, 8.844, 18.282], [9.678, 0.558, 16.107]]}, "structure_after_r2SCAN": {"cell_angstrom": [10.5, 10.5, 29.0], "elements": "Si O O O O O O Si O Si O O Si O Si Si O O O O O O O Si O Si Si Si O Si O O Si O Si O O O Si Si O O O O O O Si Si O O O O O O Si Si O O O O O Si Si O O O O Si O Si O Si Hf O O Hf O O Hf Hf Hf O O Hf O O Hf O O O O O O Hf Hf O O Hf O O O O O O O O Hf O O Hf O O Hf Hf O O Hf O O O O O O Hf O Hf O O O Hf O O O Hf Hf Hf Hf O O O O O Hf Hf Ta O Ta Ta O O O Ga Ta O O Ga O O Ta O O Ta O O O O O O O O", "tags": "11101010101011101001100101010110001111101001011000011100110100110100000121111222111222112121221211121112111222122122121122212111121221212121222211111111111111111111111111", "positions_angstrom": [[7.282, 4.053, 11.659], [2.916, 10.223, 10.987], [7.939, 4.636, 16.329], [4.388, 4.452, 5.93], [2.176, 7.629, 11.258], [7.135, 4.186, 5.862], [2.27, 2.311, 11.634], [8.097, 5.47, 6.238], [6.506, 10.404, 12.082], [2.338, 1.19, 5.674], [7.025, 2.482, 11.862], [5.652, 2.505, 7.307], [5.522, 7.353, 9.466], [6.956, 6.602, 9.688], [10.191, 8.621, 13.982], [0.326, 8.301, 8.299], [8.198, 8.838, 11.185], [5.387, 7.601, 7.907], [7.51, 8.94, 6.84], [6.406, 1.223, 9.672], [3.9, 6.257, 12.562], [2.685, 3.723, 7.642], [7.8, 0.941, 7.431], [1.487, 3.517, 10.886], [9.202, 10.196, 5.285], [6.183, 1.268, 11.282], [0.176, 9.542, 5.616], [3.119, 6.313, 11.143], [9.549, 5.746, 5.537], [3.285, 1.29, 10.907], [10.061, 7.745, 12.6], [5.148, 8.707, 5.645], [6.307, 1.23, 8.079], [0.181, 9.492, 7.231], [1.857, 9.08, 10.601], [5.99, 5.008, 11.814], [9.869, 7.906, 9.577], [4.218, 6.54, 9.969], [7.346, 5.211, 8.961], [5.132, 10.328, 5.902], [8.318, 4.477, 12.797], [1.743, 5.409, 5.702], [5.978, 4.854, 8.143], [2.282, 4.942, 10.848], [0.517, 6.892, 7.509], [3.42, 1.73, 9.343], [5.503, 6.198, 12.808], [0.481, 6.482, 5.935], [0.49, 7.967, 5.149], [2.345, 2.781, 5.216], [3.814, 0.568, 5.356], [5.683, 8.746, 10.275], [1.728, 8.798, 9.013], [0.174, 3.692, 11.8], [2.765, 4.144, 6.072], [6.256, 7.944, 6.577], [7.809, 4.196, 10.118], [6.219, 7.645, 12.542], [8.501, 5.274, 7.813], [4.659, 1.57, 11.642], [6.557, 0.323, 5.239], [7.849, 10.387, 6.17], [6.648, 8.874, 11.58], [0.401, 9.618, 11.133], [1.267, 0.123, 5.044], [1.115, 2.895, 9.416], [5.297, 0.058, 7.527], [2.272, 2.344, 8.387], [1.971, 1.234, 7.257], [5.749, 4.013, 6.753], [7.004, 6.656, 5.958], [9.735, 8.476, 11.132], [10.011, 2.529, 23.496], [7.166, 4.266, 20.248], [7.238, 0.73, 16.976], [0.369, 6.14, 19.806], [7.103, 0.808, 20.088], [3.613, 4.278, 23.923], [2.17, 7.776, 22.401], [4.761, 6.026, 23.489], [3.047, 4.387, 18.726], [4.591, 0.864, 19.921], [4.516, 7.793, 20.002], [10.009, 6.028, 23.504], [6.011, 6.027, 21.904], [6.053, 0.776, 23.87], [0.362, 2.515, 19.859], [1.663, 2.72, 18.182], [8.861, 7.779, 23.931], [1.878, 0.72, 19.963], [8.864, 0.785, 23.931], [9.862, 0.822, 20.214], [8.862, 4.277, 23.926], [4.759, 9.524, 23.494], [0.304, 9.54, 19.848], [0.76, 9.522, 21.919], [4.546, 4.32, 20.152], [8.349, 4.321, 18.395], [1.855, 4.25, 20.308], [0.804, 4.28, 23.869], [7.09, 7.705, 20.286], [9.85, 4.346, 19.844], [1.694, 5.998, 18.299], [3.288, 9.525, 22.107], [9.793, 7.796, 20.224], [9.174, 9.588, 18.513], [3.006, 7.707, 18.488], [8.54, 2.53, 22.107], [0.804, 0.778, 23.869], [7.426, 7.778, 22.397], [1.79, 0.601, 16.72], [3.612, 7.776, 23.922], [10.011, 9.528, 23.506], [5.662, 6.064, 19.814], [8.539, 9.53, 22.12], [3.285, 6.027, 22.106], [0.332, 2.335, 16.584], [0.767, 2.527, 21.914], [6.809, 2.896, 18.164], [4.223, 2.718, 18.257], [0.759, 6.031, 21.917], [3.291, 2.525, 22.112], [6.053, 4.283, 23.869], [5.703, 2.621, 19.863], [3.613, 0.774, 23.925], [5.568, 9.522, 19.852], [10.226, 4.343, 16.985], [10.065, 5.269, 14.434], [4.16, 6.012, 18.306], [7.427, 0.78, 22.403], [1.879, 7.793, 20.242], [8.538, 6.03, 22.116], [6.052, 7.773, 23.865], [5.674, 9.548, 16.572], [7.424, 4.28, 22.397], [3.178, 0.976, 18.348], [4.759, 2.527, 23.502], [6.728, 2.128, 14.933], [6.013, 2.533, 21.919], [6.778, 5.827, 18.179], [0.803, 7.779, 23.879], [6.014, 9.523, 21.912], [2.175, 4.276, 22.396], [2.176, 0.776, 22.398], [9.485, 5.936, 16.061], [5.269, 4.177, 16.298], [8.117, 0.626, 14.973], [9.878, 3.561, 13.482], [2.848, 8.332, 16.286], [0.689, 2.952, 14.782], [8.96, 1.94, 13.753], [8.324, 7.965, 18.889], [6.268, 5.948, 16.137], [1.072, 9.471, 14.249], [10.368, 7.801, 15.485], [8.332, 0.736, 18.629], [5.812, 5.785, 14.313], [4.037, 9.566, 18.265], [5.847, 2.396, 16.519], [1.132, 8.849, 18.072], [9.38, 2.316, 18.265], [1.352, 9.299, 16.159], [6.625, 9.877, 14.933], [5.353, 7.56, 16.406], [8.968, 9.658, 14.014], [4.605, 0.914, 16.541], [9.29, 6.427, 18.156], [7.889, 6.951, 15.741], [6.672, 9.035, 18.243], [9.679, 0.76, 16.075]]}, "run_times": ["melt and quench of 2 cells with the learned potential PET-MAD, 64 runs (170 atoms): 2,412 to 5,219 s each on 4 vCPUs (AMD EPYC, Intel Xeon).", "r²SCAN relaxation, 128 runs (170 atoms): 120 to 754 s each on 16 vCPUs (AMD EPYC, Intel Xeon).", "HSE06 single point, 4 runs (170 atoms): 473 to 785 s each on 16 vCPUs (AMD EPYC, Intel Xeon)."]}